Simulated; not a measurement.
{"formula": "Cd2SnO4", "space_group": "Pbam", "property": "relaxed structure and ground state", "method": {"name": "MS2", "program": "VASP 6.6.1", "in_general": "The crystal is relaxed with density functional theory in VASP, a plane-wave PAW code, using MS2, a meta-GGA functional, with spin. DFT starts from a learned potential's guess (PET-MAD or PET-OMat) where that lies near the starting structure, and from the starting structure too where the guess goes far. A few collinear magnetic orders are tried wherever a moment survives, and the relaxation keeps the starting symmetry unless such an order lowers it. All this is at 0 K, for perfectly ordered crystals, without zero-point energy, spin–orbit coupling, a Hubbard U or long-range dispersion forces. VASP gives the energies, forces and stresses, and our own optimiser moves the atoms and the cell, with the stress corrected for the finite cutoff. In our tests, runs on one structure settled in states up to 0.17 eV per atom apart, and volumes were up to 8% too small."}, "structure": {"cell": {"a": 5.579, "b": 9.93, "c": 3.199}, "sites": [["Cd", "4g", 0.061, 0.3233, 0], ["Sn", "2b", 0, 0, 0.5], ["O", "4g", 0.2359, 0.0398, 0], ["O", "4h", 0.1349, 0.8072, 0.5]], "relaxed_in": "MS2", "starting_structure": "a measured one from the Crystallography Open Database", "before_relaxation": {"space_group": "Pbam", "cell": {"a": 5.546, "b": 9.888, "c": 3.193}, "sites": [["Cd", "4g", 0.058, 0.32, 0], ["Sn", "2b", 0, 0, 0.5], ["O", "4g", 0.21, 0.05, 0], ["O", "4h", 0.13, 0.81, 0.5]]}}, "values": {"volume_Å3_per_atom": 12.66, "density_g_per_cm3": 7.64, "formation_energy_eV_per_atom": -1.391, "band_gap_eV": 0.68, "least_direct_gap_eV": 0.71, "magnetic_order": "none"}, "measured": ["Measured at an unlisted temperature: a = 5.546 Å, b = 9.888 Å and c = 3.193 Å (Trömel, Zeitschrift für anorganische und allgemeine Chemie 371, 237, 1969; COD 1522049). The relaxed volume is 1.2% larger. In the measured cell, the relaxed fractional coordinates put every atom within 0.18 Å of its measured place."], "notes_on_the_results": {"notes": ["Relaxed Cd₂SnO₄: space group Pbam, 14 atoms in the primitive cell, 12.66 Å³ per atom, 7.64 g/cm³", "Neighbours: Cd has 7 O (6 at 2.27 to 2.43 and 1 at 2.98 Å). Sn has 6 O (2 at 2.06 and 4 at 2.11 Å) [SnO₆ octahedron, angles 81 to 99°]. O1 has 2 Sn at 2.11 Å and 3 Cd (1 at 2.27, 1 at 2.43 and 1 at 2.98 Å). O2 has 1 Sn at 2.06 Å and 4 Cd (2 at 2.33 and 2 at 2.34 Å). The shortest Cd–Cd distance is 3.15 Å, Sn–Sn 3.20 Å and Cd–Sn 3.41 Å.", "DFT ends in this structure both from the starting structure and from a learned potential's guess.", "Formation energy: −1.391 eV per atom, from hcp Cd (space group P6_3/mmc), white Sn (space group I4_1/amd; MS2 puts this form 43 meV per atom lower than grey Sn) and O₂ molecules.", "Magnetism: no moments survive from a start with parallel spins.", "Band gap (MS2): 0.68 eV, indirect, from the zone-boundary point k = (0, 0, 0.5) to Γ. The least direct gap is 0.71 eV, at Γ. Here k is in the reciprocal axes of the conventional cell."]}, "run_times": {"this_calculation": ["VASP, MS2 single point, 5 runs (14 atoms): from 4.1 min (24 k-points, spin-polarised, light settings) to 8.0 min (128 k-points) on 4 vCPUs, summing to 27 min.", "The learned potential PET-OMat, finite-difference Hessian to precondition DFT's relaxation, 2 runs (14 atoms): 10 s each on 4 vCPUs (AMD EPYC).", "VASP, MS2 relaxation (14 atoms, 60 k-points, 3 steps): 4.4 min on 16 vCPUs (AMD EPYC).", "VASP, MS2 relaxation (14 atoms, 24 k-points, 6 steps): 17 min on 4 vCPUs (AMD EPYC).", "VASP, MS2 single point with band energies (14 atoms, 112 k-points, bands at 172 k-points): 13 min on 16 vCPUs (Intel Xeon).", "Together these used 7.6 vCPU-hours."]}}